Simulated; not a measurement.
{"property": "binding of a point defect to a dislocation", "host": "Si", "host_structure": "diamond-cubic", "dislocation": "90° Shockley partial", "burgers_vector": "1/6⟨112⟩, 2.22 Å long", "line": "⟨110⟩", "glide_plane": "{111}", "form": "glide set, with the double-period reconstruction", "defect": "interstitial W", "series": ["Interstitials at the 90° Shockley partial (double period) in Si, by defect", "Interstitial W at the dislocations of Si, by dislocation", "Interstitial W at the 90° Shockley partial (double period) in diamond-cubic elements, by host"], "definition": "The defect's energy in the perfect crystal less that at its best place found at the core, each over the same cell without it, so that a positive value means attraction. The defect is defined by the atoms added and removed, and may take any shape. The main value has the Fermi level at the middle of each method's own gap, and on each side the charge that HSE06 makes stable there, among those found. The cores' own bands keep their filling.", "cell": "A periodic cell of 576 atoms, 15.4 Å long along the line, has two straight dislocations of opposite sign, joined by a ribbon of intrinsic stacking fault. Each lies 19 Å from the nearest other, and the cell was strained to cancel its mean stress, except along the line. One dislocation takes the defect.", "method": "Plane-wave PAW DFT in our DFT code, at 0 K, with no vibrations or spin–orbit coupling. Every run has a cutoff of 330 eV (the middle of its fade, and below the program's default for many elements) and Gaussian smearing of 0.01 eV. r²SCAN relaxed the structures, at its own lattice. The values in HSE06 and a dielectric-dependent r²SCAN hybrid (8.5% exact exchange, which is 1/ε∞ in r²SCAN) are single points on those. Each supercell's energy follows our DFT code's search for lower electronic states, magnetic ones included. The reference is a perfect supercell of 576 atoms with the same length along the line. Forces are under 0.02 eV/Å, at the k-point (¼, ¼, ¼). Charged cells have Kumagai and Oba's correction, with r²SCAN's static permittivity (a mean of 11.7), and the two cells are aligned by the potential at the atoms farthest from the cores. A charge counts only where our own test finds its carriers bound to the defect, and not spread through the cell or along a core. A carrier that only a hybrid's own relaxation would trap is missed.", "search": "At the core the learned potential PET-MAD made 96 relaxations, from unlike hollows and other places and from random leaps. At each charge of the main search another learned potential relaxed 76 starts. In 152 more in all, the interstitial had changed places with a near atom. DFT relaxed 12 structures: the lowest of those, and at other charges its own lowest. The perfect crystal was searched likewise, with 3 in DFT.", "known_errors": "This kind of calculation missed its small check against measurements. In Si, r²SCAN binds neutral O 44% and neutral B 90% more strongly than measured, and neutral Au 53% more weakly, though measurements average over sites. A weaker check of sites, mostly against images of nitride alloys, passed with 9 of 10: in eight cases in GaN, AlN and diamond (four from one experiment) r²SCAN puts the solute on the observed side of the core, as its size alone would, and in GaN it picks the dislocation that gathers more Al, but not the one that gathers more Mg. Binding energies in other hosts, and the charge levels, are unchecked. In 15 repeats, a cell with 1.8 times the atoms changed r²SCAN's binding by 0.025 eV (3%) on average, and by up to 0.08 eV (20%) for a charged dopant in GaAs. In 5, a longer line changed it by 0.016 eV (1%) on average. In 29 random cases, two searches from different seeds, one twice as wide and neither with exchanges of atoms, gave main values within 0.05 eV in 25. For a vacancy and an interstitial in SiC they differed by 0.6 and 0.7 eV (19 and 66%). In 6 cases the energy at some charge differed by over 0.1 eV, so the other charges and the levels are less sure. On 67 bindings in 14 semiconductors, r²SCAN in VASP differed by 0.024 eV (2%) on average, and at most by 0.18 eV (43%), for Cu in InP. That leaves out five in which VASP ended in another spin state, and those in which it gave no value. In 58 tests of r²SCAN, PBEsol and RPBE on small cells, these settings gave forces within 0.5% of those at 600 eV with the default cores.", "charge": {"at_the_core": 0, "in_the_perfect_crystal": 0}, "binding_energy_eV": {"r²SCAN": 0.48, "HSE06": 0.5, "dielectric-dependent r²SCAN hybrid": 0.47}, "agreement": "All find attraction. They span 0.03 eV, or 6% of their mean size.", "by_charge": {"+2": {"r²SCAN at the core": "not calculated", "r²SCAN in the perfect crystal": "10 Si at 2.44–2.82 Å, 0.0 μB, and metastable, as freeing carriers to a band gains 0.16 eV"}, "+1": {"r²SCAN at the core": "10 Si at 2.49–2.90 Å, 1.0 μB", "r²SCAN in the perfect crystal": "10 Si at 2.44–2.79 Å, 1.0 μB", "binding_eV": {"r²SCAN": 0.47, "HSE06": 0.46}}, "0": {"r²SCAN at the core": "10 Si at 2.46–2.89 Å, 0.0 μB", "r²SCAN in the perfect crystal": "10 Si at 2.44–2.75 Å, 0.0 μB", "binding_eV": {"r²SCAN": 0.48, "HSE06": 0.5}}, "−1": {"r²SCAN at the core": "8 Si at 2.38–2.75 Å, 1.0 μB, but not stable while the clean core is neutral, so the core itself may hold these carriers", "r²SCAN in the perfect crystal": "not calculated"}, "−2": {"r²SCAN at the core": "leaves electrons in a band", "r²SCAN in the perfect crystal": "not calculated"}}, "charge_levels": {"about": "Transitions between the charges that count, in eV above the perfect crystal's valence edge, so with no shallow, hydrogen-like ones. HSE06 has only the charges that r²SCAN makes stable in or near its gap, at the core or in the crystal. The core's are given only within the window in which the clean core stays neutral, as judged by the clean array's bands and by opening a bond to trap two carriers.", "r²SCAN": {"crystal's_gap": 0.77, "in_the_perfect_crystal": {"+1/0": 0.12}, "window": [0.07, 0.59], "at_the_core": {"+1/0": 0.11}, "binding_eV_with_the_Fermi_level_at_the_window's_ends": [0.47, 0.48]}, "HSE06": {"crystal's_gap": 1.15, "in_the_perfect_crystal": {"+1/0": 0.37}, "window": [0.09, 0.97], "at_the_core": {"+1/0": 0.33}, "binding_eV_with_the_Fermi_level_at_the_window's_ends": [0.46, 0.5]}}, "by_place": {"about": "r²SCAN's binding at each unlike place that it relaxed, with the charge +1 there and in the perfect crystal.", "columns": ["x from the core's middle (Å)", "y", "the clean site's volume (% over the crystal's)", "nearest atoms", "binding (eV)"], "rows": [[-1.4, 1.1, 3.1, "10 Si at 2.49–2.90 Å", 0.47], [0.0, -5.1, -3.7, "10 Si at 2.41–2.76 Å", 0.13], [0.0, 5.2, 4.3, "10 Si at 2.43–2.85 Å", 0.08], [-2.6, 2.0, 3.6, "9 Si at 2.40–2.86 Å", -0.13]]}, "structures_in_r²SCAN": {"about": "Of the main states. Atoms are given in Å from the guest, with z along the line, and at the core y normal to {111}. The crystal's nearest neighbours are 2.36 Å apart. An interstitial's clean site is the six nearest atoms of the clean cell. A Löwdin charge depends on its basis, and suits only a comparison of the two places.", "clean_core": {"period_ang": 7.7, "in_7.70_ang_of_line": {"rings_of_3_4_5_or_7_atoms": {"5": 4, "7": 8}, "atoms_without_their_four_usual_neighbours": {}}, "shortest_and_longest_bonds_ang": {"Si–Si": [2.31, 2.46]}, "least_and_greatest_bond_angle_deg": [94, 134]}, "at_the_core": {"ang_from_the_core's_middle": 1.8, "side": "away from the extra half-plane (stretched)", "clean_site's_Voronoi_volume_percent_over_the_crystal's": 3.1, "electron's_potential_energy_at_the_clean_site_over_the_far_atoms'_eV": -0.17, "nearest_atoms": "10 Si at 2.46–2.89 Å", "host_atoms_that_moved_over_0.3_bonds": 0, "Lowdin_charge_e": 0.14, "moment_added_to_the_cell_muB": 0.0, "atoms": ["W 0.00 0.00 0.00", "Si 0.19 2.45 0.06", "Si -2.47 -0.59 -0.02", "Si 1.87 -0.68 -1.58", "Si 0.70 -0.74 2.41", "Si 1.91 -1.71 0.76", "Si -1.08 -1.44 -2.05", "Si -2.19 1.74 0.02", "Si 1.37 1.64 -1.88", "Si -1.53 -1.47 1.92", "Si 1.33 1.59 2.02", "Si 0.91 -1.67 -3.43", "Si 1.46 -3.93 0.18"]}, "in_the_perfect_crystal": {"nearest_atoms": "10 Si at 2.44–2.75 Å", "host_atoms_that_moved_over_0.3_bonds": 0, "Lowdin_charge_e": 0.04, "moment_added_to_the_cell_muB": 0.0, "relaxation_volume_from_the_cell's_pressure_ang3": 2.5, "atoms": ["W 0.00 0.00 0.00", "Si 1.15 -0.81 1.99", "Si -2.30 -0.81 0.00", "Si 0.00 2.44 0.00", "Si 1.15 -0.81 -1.99", "Si 2.24 -1.59 0.00", "Si -1.12 -1.59 1.94", "Si -2.24 1.59 0.00", "Si 1.12 1.59 1.94", "Si -1.12 -1.59 -1.94", "Si 1.12 1.59 -1.94"]}}, "run_times": ["r²SCAN relaxation of the host alone in the dipole's cell, with a search for lower electronic states, in our DFT code (576 atoms): 339 s on 32 vCPUs (AMD EPYC).", "a search of a defect's sites and shapes, with the learned potential PET-MAD, 2 runs (576 atoms): 230 to 529 s each on 16 vCPUs (AMD EPYC, Intel Xeon).", "r²SCAN relaxation of the defect in the dipole's cell, with a search for lower electronic states, in our DFT code, 9 runs (577 atoms): 817 to 3,020 s each on 32 vCPUs (AMD EPYC, Intel Xeon).", "relaxations with a learned potential, and not DFT, 15 runs (577 atoms): 4 to 21 s each on one shared H100.", "r²SCAN relaxation of the defect in the dipole's cell, with a search for lower electronic states, in our DFT code, 3 runs (577 atoms): 50 to 56 s each on one H100.", "r²SCAN relaxation of the host after the guest has left, in the dipole's cell, with a search for lower electronic states, in our DFT code, 2 runs (576 atoms): 27 to 34 s each on one H100.", "HSE06 single point of the defect in the dipole's cell, with a search for lower electronic states, in our DFT code, 2 runs (577 atoms): 54 to 66 s each on one H200.", "HSE06 single point of the host alone in the dipole's cell, with a search for lower electronic states, in our DFT code (576 atoms): 44 s on one H200.", "HSE06 single point of the defect in the dipole's cell, with a search for lower electronic states, in our DFT code (577 atoms): 71 s on one H100.", "r²SCAN relaxation of carriers that the clean core traps, in the dipole's cell, with a search for lower electronic states, in our DFT code, 2 runs (576 atoms): 328 to 339 s each on 32 vCPUs (AMD EPYC).", "dielectric-dependent r²SCAN hybrid single point of the defect in the dipole's cell, with a search for lower electronic states, in our DFT code (577 atoms): 68 s on one H200.", "dielectric-dependent r²SCAN hybrid single point of the host alone in the dipole's cell, with a search for lower electronic states, in our DFT code (576 atoms): 54 s on one H200.", "r²SCAN relaxation of the host alone in the perfect supercell, with a search for lower electronic states, in our DFT code (576 atoms): 321 s on 32 vCPUs (AMD EPYC).", "r²SCAN relaxation of the defect in the perfect supercell, with a search for lower electronic states, in our DFT code, 3 runs (577 atoms): 751 to 1,953 s each on 32 vCPUs (AMD EPYC).", "HSE06 single point of the defect in the perfect supercell, with a search for lower electronic states, in our DFT code, 2 runs (577 atoms): 79 to 451 s each on one H200.", "HSE06 single point of the host alone in the perfect supercell, with a search for lower electronic states, in our DFT code (576 atoms): 47 s on one H100.", "HSE06 single point of the defect in the perfect supercell, with a search for lower electronic states, in our DFT code (577 atoms): 56 s on one H100.", "dielectric-dependent r²SCAN hybrid single point of the defect in the perfect supercell, with a search for lower electronic states, in our DFT code (577 atoms): 71 s on one H200.", "dielectric-dependent r²SCAN hybrid single point of the host alone in the perfect supercell, with a search for lower electronic states, in our DFT code (576 atoms): 56 s on one H200."]}